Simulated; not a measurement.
{"formula": "KTaO3", "space_group": "Pm-3m", "property": "the electronic and static permittivities, Born charges and optical vibrations at Γ", "method": {"name": "the dielectric response, starting from the crystal as relaxed in PBE", "program": "our DFT code", "run_in": "PBE", "as_run": ["Our DFT code calculated the response to a field and the vibrations at Γ by perturbation theory in PBE, for the relaxed crystal."], "by_quantity": ["birefringence: PBE, of the electrons alone, at long wavelengths; in size", "refractive index: PBE, of the electrons alone, at long wavelengths"], "in_general": "Perturbation theory gives the electronic permittivity and, except in most magnets, the Born charges. Where it can't take the ground state's functional, another stands in. Harmonic vibrations give the ions' part. Against measurements, r²SCAN's electronic permittivity was typically 5% off (HSE06's 2%), at worst 31% high or 66% low, and the top frequency 3%. Across 120 crystals, r²SCAN's static permittivity was typically 4% off below 20, and 21% above. Our DFT code gives the electrons' response and force constants. A repeat uses VASP. Our own scripts take slopes where runs give only forces or Berry phases, impose symmetry and sum rules, find the modes, and apply Gonze and Lee's formulas."}, "notes": ["Our DFT code calculated the response to a field and the vibrations at Γ by perturbation theory in PBE, for the relaxed crystal."], "caution": "Some of these results are doubtful; see the notes after them.", "structure": {"cell": {"a": 4.025}, "sites": [["K", "1a", 0, 0, 0], ["Ta", "1b", 0.5, 0.5, 0.5], ["O", "3c", 0, 0.5, 0.5]], "relaxed_in": "PBE", "starting_structure": "a measured one from the Crystallography Open Database"}, "values": {"electronic_permittivity": 5.41, "static_permittivity": null, "refractive_index": 2.326, "birefringence": 0, "lowest_optical_vibration_at_Γ_in_cm⁻¹": -81, "highest_vibration_at_Γ_without_the_longitudinal_shift_in_cm⁻¹": 503, "highest_vibration_at_Γ_with_the_longitudinal_shift_in_cm⁻¹": 759}, "notes_on_the_results": {"notes": ["Electronic permittivity ε∞, with the ions held: 5.41. Well below the gap and above the vibrations, the mean gives a refractive index of 2.326.", "Born charges in e, as means over directions: K +1.15, Ta +8.74, O −3.29 (principal values −6.57, −1.66 and −1.66).", "The static permittivity is too unsure to count as a result. A vibration at Γ is imaginary, at 81i cm⁻¹, so in PBE the crystal would distort, unless zero-point motion or heat holds it. The ions' response holds only at a minimum. Moving the atoms along the vibration at 81i cm⁻¹ would lower the space group to P4mm, R3m or Amm2, or further, depending on how its components are combined. From the electrons and the real vibrations alone, the static permittivity would be 12.7.", "Optical vibrations at Γ, without the longitudinal shift, in cm⁻¹: 81i* (×3), 178* (×3), 264 (×3), 503* (×3). Those marked * are infrared-active. The lowest one's kinetic energy is 72% O and 26% Ta, and the highest one's 100% O. With the field that a long polar wave brings, the highest frequency in any direction is 759 cm⁻¹, and that vibration's kinetic energy is 92% O."], "on_the_method": {"caveats": ["The static permittivity is too unsure to count as a result. A vibration at Γ is imaginary, at 81i cm⁻¹, so in PBE the crystal would distort, unless zero-point motion or heat holds it."]}}, "run_times": {"this_calculation": ["Our DFT code, PBE DFPT Γ-point phonons, permittivity and Born charges with their ground state (5 atoms, 256 k-points, 256-point k-mesh for the field's response in a reduced basis): 1.8 min on 4 vCPUs (Intel Xeon)."]}}